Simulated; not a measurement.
{"guest": "H", "face": "Rh(211)", "about": "H on the face and between the atoms under it. That bears on whether it gathers at the face of a growing film of Rh, or is buried in it. The face was cut from the crystal with a = 3.81 Å. It has (111) terraces three atoms wide, between (100) steps. In r²SCAN+rVV10 a thinner clean slab has a lower magnetic state, which isn't used.", "coverage": "1 H atom in the cell, or 1.4 on each nm²", "method": "Plane-wave PAW DFT in VASP 6.6.1, with its usual datasets at 450 eV. rev-vdW-DF2 made the structures, from the proposals of the learned potential PET-MAD. RPBE, BEEF-vdW and r²SCAN+rVV10 are single points on those, with all lengths scaled to each one's own lattice. The face is an ideal one, in a small cell with no other defect, and energies are electronic unless they say otherwise. The slab is Rh56, 10.0 Å thick with its lowest 16 atoms held, in a cell of 0.71 nm² by 23.6 Å. Its k-mesh is 3×3 for structures and 4×4 shifted for energies, which are extrapolated from a Gaussian smearing of 0.2 eV, and have a dipole correction. The slab's runs have no spin, and each state was tested for a magnet from one start in rev-vdW-DF2. Against rev-vdW-DF2's, lengths are +1.2% in RPBE, +1.2% in BEEF-vdW, -0.3% in r²SCAN+rVV10. A depth is measured from the surface that a ball of radius 4 Å traces as it rolls over the film's nuclei. An atom is on the face where that is negative, shallow down to 2.15 Å, and deep from there to 4.3 Å.", "search": "PET-MAD relaxed 224 starts of the atom, on the face and under it, and found 28 minima that leave the other atoms on their sites. DFT relaxed the lowest few of each zone. A zone's state is the lowest that ended there. Any structure in which whole planes of the film had slid was set aside, even if lower, since these values are for the unfaulted film. PET-MAD then tried 94 bands between near minima, and 48 pushes of the atom. A top is the highest saddle that DFT converged on the lowest route that was found between two states, and was followed down on both sides. A route may begin at any site on the face whose depth is less than −0.8 Å, since moves along the face are taken to be easier. A lower state or route may exist, and a hop this near the face needn't have the bulk's barrier.", "known_errors": ["Our check against measurements, mostly quoted ones, had only lone atoms in pure metals, with no halogen and only two on a lattice site. It added the interstitials' zero-point energies. For the deepest H's energy against the enthalpy of solution in the bulk, in 14 cases (H), rev-vdW-DF2 was off by a mean 0.11 eV (24% of their mean size), and by 21% in the changes between them, which met our mark. The first figure is 42% in RPBE, 52% in BEEF-vdW and 23% in r²SCAN+rVV10. For the face's state against the deepest, beside the enthalpy of segregation, in 15 cases (C, S, Si and H), rev-vdW-DF2 was off by a mean 0.29 eV (23% of their mean size), and by 56% in the changes between them, which missed our mark. The first figure is 25% in RPBE, 25% in BEEF-vdW and 30% in r²SCAN+rVV10. Those on a lattice site were off by 0.70 eV (50%) and 0.75 eV (79%), against measurements that we had marked beforehand as weak.", "For the barriers against measured ones, most of which are of diffusion in the bulk and were set beside the inner hop's, in 15 cases (C, H, N and O), rev-vdW-DF2 was off by a mean 0.24 eV (18% of their mean size), and by 34% in the changes between them, which missed our mark. The first figure is 17% in RPBE, 19% in BEEF-vdW and 19% in r²SCAN+rVV10.", "In random samples, the differences between a case's states and tops moved by a mean 0.01 eV (1% of their mean size) and at most 0.10 eV, in 174 cases, with two more k-points each way in rev-vdW-DF2. Lone atoms' formation energies then moved by a mean 0.01 eV (1% of their mean size) and at most 0.14 eV, in 171 cases. The Bader charges' grid wasn't tested.", "Our DFT code, a second code with its own datasets, differed on the energies between states and tops by a mean 0.02 eV (1% of their mean size) and at most 0.14 eV, in 122 cases, and in r²SCAN+rVV10 by a mean 0.02 eV (1% of their mean size) and at most 0.15 eV, in 122 cases. It didn't repeat the formation energies.", "On lattice sites, a larger slab moved those differences in rev-vdW-DF2 by a mean 0.11 eV (13% of their mean size) and at most 0.53 eV, in 18 cases, and the formation energies by a mean 0.09 eV (5% of their mean size) and at most 0.59 eV, in 20 cases.", "Between the atoms, a larger slab moved those differences in rev-vdW-DF2 by a mean 0.08 eV (4% of their mean size) and at most 0.37 eV, in 9 cases, and the formation energies by a mean 0.05 eV (4% of their mean size) and at most 0.20 eV, in 9 cases.", "With three times the starts, on the same potential, 1 of 119 states and 1 of 15 tops were new or over 0.05 eV lower."], "states": {"on the face": {"formation_energy_eV": {"from": "½ H2, in the gas", "rev-vdW-DF2": -0.59, "RPBE": -0.45, "BEEF-vdW": -0.38, "r²SCAN+rVV10": -0.7, "range": "0.32 eV, 60% of their mean size", "signs": "agree"}, "in_rev-vdW-DF2": {"depth_Å": -1.37, "height_over_the_clean_face's_outermost_atoms_Å": 1.07, "nearest_neighbours_Å": {"Rh": [1.76, 1.76]}, "bader_charge_e": -0.16, "largest_move_of_a_film_atom_Å": 0.02, "strain_energy_of_the_film_without_its_guests_on_the_structures_mesh_eV": 0.01, "wavenumbers_cm-1": "279 1033 1293", "it_and_its_neighbours_Å": "H 0.00 0.00 1.07; Rh -1.19 -0.77 0.02; Rh 0.51 1.32 0.02"}}, "shallow": {"formation_energy_eV": {"from": "½ H2, in the gas", "rev-vdW-DF2": 0.22, "RPBE": 0.29, "BEEF-vdW": 0.36, "r²SCAN+rVV10": 0.15, "range": "0.21 eV, 82% of their mean size", "signs": "agree"}, "energy_over_that_on_the_face_eV": {"rev-vdW-DF2": 0.81, "RPBE": 0.74, "BEEF-vdW": 0.74, "r²SCAN+rVV10": 0.85, "range": "0.11 eV, 14% of their mean size", "signs": "agree"}, "in_rev-vdW-DF2": {"depth_Å": 0.88, "height_over_the_clean_face's_outermost_atoms_Å": -1.98, "nearest_neighbours_Å": {"Rh": [1.82, 1.82, 1.86, 2.04, 2.1, 2.11]}, "bader_charge_e": -0.07, "largest_move_of_a_film_atom_Å": 0.09, "strain_energy_of_the_film_without_its_guests_on_the_structures_mesh_eV": 0.15, "wavenumbers_cm-1": "663 760 805", "it_and_its_neighbours_Å": "H 0.00 0.00 -1.98; Rh -1.64 -0.46 -1.34; Rh 0.13 1.70 -1.34; Rh 1.00 -0.81 -0.65; Rh -0.76 0.62 -3.77; Rh 0.10 -1.83 -3.01; Rh 1.82 0.27 -3.01"}}, "deep": {"formation_energy_eV": {"from": "½ H2, in the gas", "rev-vdW-DF2": 0.34, "RPBE": 0.41, "BEEF-vdW": 0.46, "r²SCAN+rVV10": 0.28, "range": "0.18 eV, 48% of their mean size", "signs": "agree"}, "energy_over_that_on_the_face_eV": {"rev-vdW-DF2": 0.93, "RPBE": 0.85, "BEEF-vdW": 0.85, "r²SCAN+rVV10": 0.98, "range": "0.13 eV, 14% of their mean size", "signs": "agree"}, "in_rev-vdW-DF2": {"depth_Å": 3.13, "height_over_the_clean_face's_outermost_atoms_Å": -3.77, "nearest_neighbours_Å": {"Rh": [1.93, 1.93, 1.93, 1.94, 1.95, 1.95]}, "bader_charge_e": -0.06, "largest_move_of_a_film_atom_Å": 0.05, "strain_energy_of_the_film_without_its_guests_on_the_structures_mesh_eV": 0.09, "wavenumbers_cm-1": "582 594 619", "it_and_its_neighbours_Å": "H 0.00 0.00 -3.77; Rh -0.87 0.71 -5.33; Rh -0.01 -1.76 -4.55; Rh 1.73 0.36 -4.55; Rh 0.88 -0.71 -2.19; Rh -1.75 -0.34 -2.97; Rh -0.02 1.79 -2.97"}}}, "barriers": {"rates": "By transition-state theory for one atom, at kT/h over the highest in free energy of the top and the two states, with no tunnelling or count of equivalent paths. Only that atom vibrates, harmonically and as in rev-vdW-DF2, with modes under 50 cm⁻¹ raised to that. At a top it has the two modes across its own motion.", "°C": [200, 300, 400], "from the face to the shallow state": {"route": "PET-MAD's route has 1 saddle. DFT tried the tops of 3 routes.", "inward": {"barrier_eV": {"rev-vdW-DF2": 0.89, "RPBE": 0.81, "BEEF-vdW": 0.81, "r²SCAN+rVV10": 0.92, "range": "0.11 eV, 13% of their mean size"}, "rev-vdW-DF2_zero_point_change_to_the_top_eV": 0.02, "rev-vdW-DF2_prefactor_at_300_°C_per_s": "5.6e+12", "log10_rate_constant_per_s": {"rev-vdW-DF2": [3.0, 4.7, 5.9], "RPBE": [3.8, 5.4, 6.5], "BEEF-vdW": [3.8, 5.4, 6.5], "r²SCAN+rVV10": [2.6, 4.4, 5.7], "range": [1.2, 1.0, 0.8]}}, "outward": {"barrier_eV": {"rev-vdW-DF2": 0.08, "RPBE": 0.07, "BEEF-vdW": 0.07, "r²SCAN+rVV10": 0.07, "range": "0.01 eV, of values near zero"}, "rev-vdW-DF2_zero_point_change_to_the_top_eV": 0.05, "rev-vdW-DF2_prefactor_at_300_°C_per_s": "7.5e+12", "log10_rate_constant_per_s": {"rev-vdW-DF2": [11.4, 11.7, 11.9], "RPBE": [11.6, 11.8, 12.0], "BEEF-vdW": [11.6, 11.8, 12.0], "r²SCAN+rVV10": [11.6, 11.8, 12.0], "range": [0.2, 0.1, 0.1]}}, "top_in_rev-vdW-DF2": {"depth_Å": 0.25, "height_over_the_clean_face's_outermost_atoms_Å": -1.37, "nearest_neighbours_Å": {"Rh": [1.7, 1.7, 1.7]}, "bader_charge_e": -0.12, "largest_move_of_a_film_atom_Å": 0.2, "strain_energy_of_the_film_without_its_guests_on_the_structures_mesh_eV": 0.31, "wavenumbers_cm-1": "1488 1521", "it_and_its_neighbours_Å": "H 0.00 0.00 -1.37; Rh -1.60 -0.57 -1.38; Rh 0.23 1.68 -1.38; Rh 1.18 -0.96 -0.61"}, "minima_on_its_two_sides_in_rev-vdW-DF2": {"outer": {"is": "on the face", "depth_Å": -0.95, "eV_against_the_top_on_the_structures_mesh": -0.75}, "inner": {"is": "shallow", "depth_Å": 0.88, "eV_against_the_top_on_the_structures_mesh": -0.08}}}, "from the shallow state to the deep state": {"route": "PET-MAD's route has 6 saddles, of which DFT tried the highest 4. DFT tried the tops of 3 routes.", "inward": {"barrier_eV": {"rev-vdW-DF2": 0.54, "RPBE": 0.51, "BEEF-vdW": 0.5, "r²SCAN+rVV10": 0.56, "range": "0.06 eV, 11% of their mean size"}, "rev-vdW-DF2_zero_point_change_to_the_top_eV": 0.06, "rev-vdW-DF2_prefactor_at_300_°C_per_s": "7.4e+12", "log10_rate_constant_per_s": {"rev-vdW-DF2": [6.5, 7.6, 8.4], "RPBE": [6.8, 7.9, 8.6], "BEEF-vdW": [6.9, 7.9, 8.7], "r²SCAN+rVV10": [6.3, 7.5, 8.3], "range": [0.6, 0.4, 0.4]}}, "outward": {"barrier_eV": {"rev-vdW-DF2": 0.42, "RPBE": 0.4, "BEEF-vdW": 0.39, "r²SCAN+rVV10": 0.43, "range": "0.04 eV, 10% of their mean size"}, "rev-vdW-DF2_zero_point_change_to_the_top_eV": 0.09, "rev-vdW-DF2_prefactor_at_300_°C_per_s": "5.8e+12", "log10_rate_constant_per_s": {"rev-vdW-DF2": [7.3, 8.3, 8.9], "RPBE": [7.6, 8.5, 9.1], "BEEF-vdW": [7.7, 8.5, 9.2], "r²SCAN+rVV10": [7.3, 8.3, 8.9], "range": [0.4, 0.2, 0.3]}}, "top_in_rev-vdW-DF2": {"depth_Å": 3.66, "height_over_the_clean_face's_outermost_atoms_Å": -4.74, "nearest_neighbours_Å": {"Rh": [1.67, 1.68, 1.68]}, "bader_charge_e": -0.11, "largest_move_of_a_film_atom_Å": 0.17, "strain_energy_of_the_film_without_its_guests_on_the_structures_mesh_eV": 0.34, "wavenumbers_cm-1": "1535 1648", "it_and_its_neighbours_Å": "H 0.00 0.00 -4.74; Rh 1.21 0.28 -3.62; Rh -1.54 0.63 -4.52; Rh 0.28 -0.87 -6.16"}, "minima_on_its_two_sides_in_rev-vdW-DF2": {"outer": {"is": "deep", "depth_Å": 3.36, "eV_against_the_top_on_the_structures_mesh": -0.13}, "inner": {"is": "deep", "depth_Å": 4.25, "eV_against_the_top_on_the_structures_mesh": -0.39}}}}, "run_times": ["rev-vdW-DF2 single points on a crystal at several volumes in VASP (1 atoms): 361 s on 16 vCPUs (AMD EPYC).", "RPBE single points on a crystal at several volumes in VASP (1 atoms): 28 s on 16 vCPUs (Intel Xeon).", "BEEF-vdW single points on a crystal at several volumes in VASP (1 atoms): 242 s on 16 vCPUs (Intel Xeon).", "r²SCAN+rVV10 single points on a crystal at several volumes in VASP (1 atoms): 82 s on 16 vCPUs (AMD EPYC).", "a search with the learned potential PET-MAD, 6 runs (56 to 57 atoms): 7 to 3,065 s each on 16 vCPUs (AMD EPYC, Intel Xeon).", "rev-vdW-DF2 relaxation of a slab in VASP, with the learned potential PET-MAD choosing the steps, 13 runs (56 to 57 atoms): 964 to 2,215 s each on 16 vCPUs (AMD EPYC).", "rev-vdW-DF2 single point on a slab in VASP, with Bader's charges by critic2, 9 runs (56 to 57 atoms): 730 to 1,729 s each on 16 vCPUs (AMD EPYC, Intel Xeon).", "RPBE, BEEF-vdW and r²SCAN+rVV10 single points on a slab in VASP, 6 runs (56 to 57 atoms): 3,254 to 8,472 s each on 16 vCPUs (AMD EPYC).", "rev-vdW-DF2 test for spin in VASP (56 atoms): 4,342 s on 16 vCPUs (AMD EPYC).", "rev-vdW-DF2 test for spin, force constants of a guest, and single point without it in VASP, 6 runs (57 atoms): 4,706 to 18,138 s each on 16 vCPUs (AMD EPYC, Intel Xeon).", "rev-vdW-DF2 search for a saddle in VASP, with the learned potential PET-MAD choosing the steps, 8 runs (57 atoms): 1,668 to 3,175 s each on 16 vCPUs (AMD EPYC).", "rev-vdW-DF2 relaxations from a saddle's two sides in VASP, with the learned potential PET-MAD choosing the steps, 2 runs (57 atoms): 2,824 to 5,255 s each on 16 vCPUs (AMD EPYC).", "rev-vdW-DF2 relaxation of a molecule, and its single points in four functionals, in VASP (2 atoms): 132 s on 16 vCPUs (AMD EPYC)."]}